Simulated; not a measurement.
{"formula": "Zr3MnNi8", "space_group": "R3m", "property": "plasma frequency and Fermi velocity", "method": {"name": "r²SCAN", "program": "The DFT code and BoltzTraP2 26.3.1", "known_error": "In our tests on 28 metals, its plasma frequencies missed the measured ones by 13% in the median and were mostly too high, most of all in the magnets Fe and FeSn, at 1.7 and 2.6 times the measured."}, "notes": ["BoltzTraP2 interpolated the bands from 396 irreducible k-points. The sums over the Fermi surface are at 300 K, without spin–orbit coupling. The plasma frequency is Drude's, unscreened. All electrons are taken to have one mean free path λ, which isn't calculated. Correlations that make electrons heavier are left out.", "These are the figures of the magnetic order that is given, and can change much with that order.", "The remaining notes are on the crystal's structure and ground state.", "r²SCAN can give a metal moments that are too large, or that the real one lacks, and can choose the wrong order."], "structure": {"cell": {"a": 4.822, "c": 23.778}, "sites": [["Zr", "3a", 0, 0, 0], ["Zr", "3a", 0, 0, 0.1278], ["Zr", "3a", 0, 0, 0.516], ["Mn", "3a", 0, 0, 0.6373], ["Ni", "3a", 0, 0, 0.3188], ["Ni", "3a", 0, 0, 0.8188], ["Ni", "9b", 0.1663, 0.8337, 0.4024], ["Ni", "9b", 0.1685, 0.8315, 0.9026]], "relaxed_in": "r²SCAN", "starting_structure": "a calculated one from the Alexandria database"}, "values": {"plasma_frequency_eV": 2.52, "rms_fermi_velocity_1e5_m_per_s": 2.4, "resistivity_times_mean_free_path_1e-16_ohm_m2": 20.5, "lowest_plasma_frequency_eV": 2.17, "highest_plasma_frequency_eV": 2.68, "resistivity_times_mean_free_path_along_best_axis_1e-16_ohm_m2": 18.0, "resistivity_times_mean_free_path_along_worst_axis_1e-16_ohm_m2": 28.4, "spin_polarisation_of_current_percent": 11}, "ground_state": {"method": "r²SCAN", "program": "dft", "energy_above_hull_meV_per_atom": 12, "magnetic_order": "ferromagnetic"}, "notes_on_the_results": {"notes": ["The plasma frequency is 2.68 eV in the ab plane and 2.17 along c, with a root mean square of 2.52.", "The resistivity times λ is 18.0 × 10⁻¹⁶ Ω m² in the ab plane and 28.4 along c, with a harmonic mean of 20.5.", "The mean plasma frequency is 1.88 eV for the majority spin and 1.68 eV for the minority spin, which add in squares. In these sums the two spins have 0.31 and 0.25 states per eV and atom, with root-mean-square velocities of 2.42 and 2.39 × 10⁵ m/s. With one relaxation time, the current's spin polarisation is 11%, in favour of the majority spin."]}, "run_times": {"this_property": ["r²SCAN single point with band energies, 6 runs (12 atoms, 784 k-points, spin-polarised): from 24 s (bands at 58 k-points) to 2.0 min (bands at 198 k-points) on 16 vCPUs, summing to 7.1 min.", "BoltzTraP2, band interpolation and Boltzmann transport, 3 runs (12 atoms, 19 bands): from 5 s (58 irreducible k-points) to 7 s (396 irreducible k-points) on 4 vCPUs (AMD EPYC), summing to 17 s.", "Together these used 1.9 vCPU-hours."]}}